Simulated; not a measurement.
{"formula": "MgCd7O8", "space_group": "P3m1", "property": "Seebeck coefficient against doping and temperature", "of": {"carriers": "holes"}, "method": {"name": "Boltzmann equation at a constant relaxation time, on HSE06's bands with spin–orbit coupling", "program": "The DFT code and BoltzTraP2 26.3.1", "known_error": "In our tests on 16 doped crystals with gaps under 1 eV in r²SCAN, it missed 66 measured coefficients by 20 μV/K in the median, and nine in ten by under 70. Our tests had bands that were fitted to HSE06's levels at fewer k-points."}, "notes": ["Each mass is that of one parabolic band with as many holes and the same conductivity or Seebeck coefficient.", "The values without an axis are for grains of all orientations side by side.", "While one sign of carrier conducts, the coefficient depends on how the relaxation time changes with energy, and not on its length. The second set of values has scattering in proportion to the density of states, which in doped crystals missed measurements by more, nearly always falling short, and sometimes had the wrong sign.", "Doping only moves the Fermi level in the static crystal's bands, which is crude at 10²¹ per cm³. Phonon drag and polarons are left out, and whether the crystal can be so doped or so heated isn't calculated.", "The remaining notes are on the crystal's structure and ground state.", "The gap of an oxide of Zn, Cd, In or tetravalent Sn in r²SCAN is often half the real one."], "caution": "Some of these results are doubtful; see the notes after them.", "values": {"net_doping_per_cm3": [1e+18, 1e+19, 1e+20, 1e+21], "seebeck_coefficient_microvolt_per_K": {"300 K": [637, 439, 249, 92], "600 K": [734, 535, 339, 157], "900 K": [782, 585, 388, 197]}, "seebeck_coefficient_with_scattering_by_density_of_states_microvolt_per_K": {"300 K": [552, 357, 182, 51], "600 K": [664, 466, 272, 101], "900 K": [635, 522, 326, 142]}, "seebeck_coefficient_by_axis_microvolt_per_K": {"a": {"300 K": [635, 437, 247, 90], "600 K": [730, 532, 335, 153], "900 K": [776, 579, 381, 189]}, "c": {"300 K": [644, 447, 255, 100], "600 K": [747, 549, 353, 172], "900 K": [802, 606, 409, 220]}}, "conductivity_over_relaxation_time_1e18_per_ohm_m_s": {"300 K": [0.014, 0.14, 1.4, 13], "600 K": [0.013, 0.13, 1.3, 12], "900 K": [0.011, 0.11, 1.1, 10]}, "conductivity_over_relaxation_time_by_axis_1e18_per_ohm_m_s": {"a": {"300 K": [0.017, 0.17, 1.6, 15], "600 K": [0.015, 0.15, 1.5, 14], "900 K": [0.013, 0.13, 1.3, 12]}, "c": {"300 K": [0.0081, 0.081, 0.81, 8.4], "600 K": [0.0081, 0.081, 0.81, 8.0], "900 K": [0.0078, 0.078, 0.78, 7.6]}}, "undoped_seebeck_coefficient_microvolt_per_K": {"900 K": -663}, "undoped_seebeck_coefficient_with_scattering_by_density_of_states_microvolt_per_K": {"900 K": -786}, "undoped_seebeck_coefficient_by_axis_microvolt_per_K": {"a": {"900 K": -640}, "c": {"900 K": -712}}, "undoped_conductivity_over_relaxation_time_1e18_per_ohm_m_s": {"900 K": 0.0011}, "undoped_conductivity_over_relaxation_time_by_axis_1e18_per_ohm_m_s": {"a": {"900 K": 0.0012}, "c": {"900 K": 0.0011}}, "undoped_carriers_of_each_sign_per_cm3": {"900 K": 9000000000000000.0}, "fermi_level_below_the_valence_band_top_eV": {"300 K": [-0.12, -0.06, 0.01, 0.12], "600 K": [-0.3, -0.18, -0.06, 0.09], "900 K": [-0.51, -0.33, -0.15, 0.05]}, "conductivity_mass_in_electron_masses": {"300 K": [2.1, 2.1, 2.1, 2.2], "600 K": [2.2, 2.2, 2.2, 2.4], "900 K": [2.5, 2.5, 2.5, 2.7]}, "seebeck_mass_in_electron_masses": {"300 K": [3.0, 3.0, 3.1, 3.3], "600 K": [3.2, 3.2, 3.2, 3.3], "900 K": [3.1, 3.1, 3.1, 3.1]}, "highest_power_factor_over_relaxation_time_1e10_W_per_m_K2_s": {"300 K": 12, "600 K": 29, "900 K": 41}, "doping_at_that_power_factor_per_cm3": {"300 K": 5e+20, "600 K": 1e+21, "900 K": 1e+21}, "seebeck_coefficient_at_that_power_factor_microvolt_per_K": {"300 K": 131, "600 K": 157, "900 K": 197}, "gap_of_these_bands_eV": 1.45}, "structure": {"cell": {"a": 7.184, "c": 5.597}, "sites": [["Mg", "1a", 0, 0, 0], ["Cd", "1b", "1/3", "2/3", 0.4919], ["Cd", "3d", 0.5026, 0.4974, 0.9916], ["Cd", "3d", 0.8376, 0.1624, 0.498], ["O", "1a", 0, 0, 0.3512], ["O", "1b", "1/3", "2/3", 0.8873], ["O", "3d", 0.5019, 0.4981, 0.3877], ["O", "3d", 0.8464, 0.1536, 0.8947]], "relaxed_in": "r²SCAN", "starting_structure": "a calculated one, made by putting other elements into a structure from the Materials Project or the Crystallography Open Database and relaxing it with the learned potential PET-OMat"}, "ground_state": {"method": "r²SCAN", "program": "dft", "energy_above_hull_meV_per_atom": 89, "magnetic_order": "none"}, "notes_on_the_results": {"notes": ["HSE06's levels were calculated at every k-point. A rough fit to them, from r²SCAN's bands, served only to choose the first of those k-points.", "The bands have a gap of 1.45 eV, against a gap of 0.49 eV in r²SCAN with spin–orbit coupling.", "Within 0.3 eV of their top, the valence bands have maxima at Γ (one valley), at Γ (one valley, 0.03 eV lower) and at Γ (one valley, 0.20 eV lower).", "The sums count the calculated bands' states within 1.2 eV of the band edges, with BoltzTraP2's limit on the Fermi function's argument (fd._FD_XMAX) set to 60. For the second set, our script finds the mean squared velocity at each energy in bins of 0.005 meV, on up to eight randomly shifted k-meshes.", "BoltzTraP2 interpolated the bands from 54 k-points that symmetry leaves distinct, and misses further points near the edges by about 1 meV. As a check, the sums were repeated with those further points in the interpolation, with other random shifts. That changes the given tables of Seebeck coefficients and conductivities by 3% or less, with a coefficient's size taken as at least 86 μV/K and at most 500.", "At 900 K and light doping, the undoped crystal's own electrons and holes shrink the second set's values. Those values then hang on the gap.", "The undoped values hang on the gap, and the coefficient above all on the assumption that electrons and holes have the same relaxation time. At 900 K they hold only for a perfect crystal, since a real one's defects can outnumber so few carriers. At 300 and 600 K so few carriers cross the gap that they aren't given.", "The highest power factor is sought among the dopings of 10¹⁷ to 10²¹ per cm³ that give the coefficient the carriers' own sign, and leave the Fermi level within 0.5 eV of the gap. At 600 and 900 K it is still rising at one of those limits."]}, "run_times": {"this_property": ["r²SCAN+SOC single point with band energies, 4 runs (16 atoms, 96 k-points): from 16 s (bands at 15 k-points) to 40 s (bands at 32 k-points) on 16 vCPUs (AMD EPYC), summing to 1.9 min.", "Gaussian-process model of a hybrid's correction to the bands, 3 runs: 1 s each on 4 vCPUs (AMD EPYC), summing to 3 s.", "HSE06+SOC single point with band energies, 4 runs (16 atoms, 18 k-points, light settings): from 97 s (bands at 6 k-points) to 3.2 min (bands at 9 k-points) on 32 vCPUs (AMD EPYC), summing to 10 min.", "HSE06+SOC single point with band energies, 2 runs (16 atoms, 18 k-points, bands at 37 k-points, light settings): 5.6 to 16 min each on 32 vCPUs (Intel Xeon).", "BoltzTraP2, band interpolation and Boltzmann transport, 2 runs (16 atoms, 24 bands): 26 s (54 irreducible k-points) and 32 s (74 irreducible k-points) on 4 vCPUs (AMD EPYC).", "BoltzTraP2, band interpolation and search for valleys (16 atoms, 24 bands, 54 irreducible k-points): 4 s on 4 vCPUs (AMD EPYC).", "Together these used 18 vCPU-hours."]}}